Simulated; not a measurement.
{"formula": "ZnIn2Ga6", "space_group": "P2/m", "property": "relaxed structure and formation energy", "method": {"name": "r²SCAN", "program": "dft", "known_error": "On alloys and other crystals with few anions or none in our tests, it missed measured formation enthalpies by 0.05 eV per atom and volumes by 1.5% on average. Its competing phases and elements may have used any of our builds. Put on one zero, their energies agreed within 0.13 meV per atom in nine of ten, but about one magnetic run in fifty ended in another state."}, "notes": ["The hull is built from a list of measured and predicted phases of these elements, in the same method. Most of those were relaxed by a learned potential and then loosely by DFT, which in a few left the potential's cell as it was.", "The states at the Fermi level are averaged over about 0.1 eV.", "A label such as Ga1 counts that element's sites, in the structure's order.", "The formation energy is relative to hcp Zn, tetragonal In and α-Ga.", "Our list of phases has no other structure of this formula, so none was compared."], "values": {"formation_energy_eV_per_atom": 0.088, "energy_above_hull_meV_per_atom": 92, "cohesive_energy_eV_per_atom": 2.5, "band_gap_eV": 0.0, "states_at_fermi_level_per_eV_per_atom": 0.36, "unenhanced_sommerfeld_coefficient_mJ_per_K2_per_mol_of_atoms": 0.84, "density_g_per_cm3": 6.7, "volume_Å3_per_atom": 19.64, "magnetic_order": "none", "dimensions_of_bonding": 3, "is_polar": false, "nearest_neighbours_Å": {"Zn–Ga": 2.66, "Ga–Ga": 2.7, "In–Ga": 2.87}, "neighbours": {"Zn": "10 Ga (4 at 2.66, 4 at 2.92 and 2 at 3.08 Å) and 2 Zn at 2.91 Å [cuboctahedron]", "In": "6 Ga at 2.87 to 3.21 Å and 3 In (2 at 2.91 and 1 at 3.50 Å)", "Ga1": "7 Ga at 2.70 to 2.91 Å, 2 In at 3.07 Å and 1 Zn at 3.08 Å", "Ga2": "2 Zn at 2.66 Å, 5 Ga (2 at 2.81, 2 at 2.91 and 1 at 3.01 Å) and 2 In at 2.87 Å", "Ga3": "6 Ga at 2.85 to 3.01 Å, 2 Zn at 2.92 Å and 2 In at 2.97 and 3.21 Å"}, "lowest_mixture_of_other_formulas": [{"formula": "Ga", "share_of_atoms": 0.667}, {"formula": "ZnIn2", "space_group": "Fm-3m", "share_of_atoms": 0.333, "formation_energy_eV_per_atom": -0.011, "structure_is_from": "Alexandria"}], "energy_above_that_mixture_meV_per_atom": 92}, "structure": {"cell": {"a": 7.892, "b": 2.906, "c": 8.551, "beta": 115.68}, "sites": [["Zn", "1a", 0, 0, 0], ["In", "2n", 0.4046, 0.5, 0.6506], ["Ga", "2m", 0.0746, 0, 0.675], ["Ga", "2n", 0.2045, 0.5, 0.2786], ["Ga", "2n", 0.3113, 0.5, 0.981]], "relaxed_in": "r²SCAN", "before_relaxation": {"source": "a calculated one from the Alexandria database", "space_group": "P-1", "cell": {"a": 2.992, "b": 7.744, "c": 8.767, "alpha": 113.34, "beta": 90.86, "gamma": 96.94}, "sites": [["Zn", "1a", 0, 0, 0], ["In", "2i", 0.3716, 0.6153, 0.3614], ["Ga", "2i", 0.0025, 0.0474, 0.6705], ["Ga", "2i", 0.3603, 0.678, 0.0243], ["Ga", "2i", 0.3885, 0.7663, 0.7315]]}}, "notes_on_the_results": {"notes": ["DFT reaches this structure both by itself and after a learned potential has taken the relaxation's first steps. No distortion of lower symmetry was looked for, except any that an order of spins or orbitals brings, so the crystal may be unstable against one.", "The crystal's relaxation began in space group P-1 with 9 atoms in the primitive cell, and ended within 0.03 Å of the higher symmetry of space group P2/m.", "No moments survive from a start with parallel spins."]}, "run_times": {"relaxation_and_ground_state": ["The learned potential PET-MAD, first guess at the structure, which DFT may not use (9 atoms): 11 s on 4 vCPUs (AMD EPYC).", "r²SCAN single point, 3 runs (9 atoms): from 17 s (192 k-points, light settings) to 20 s (60 k-points, spin-polarised) on 4 vCPUs (AMD EPYC), summing to 56 s.", "r²SCAN single point (9 atoms, 192 k-points, spin-polarised, light settings): 10 s on 16 vCPUs (AMD EPYC).", "r²SCAN relaxation, 8 runs (9 atoms): from 9 s (90 k-points, 3 steps) to 62 s (504 k-points, 5 steps) on 16 vCPUs, summing to 4.3 min.", "r²SCAN single point with band energies (9 atoms, 280 k-points, bands at 642 k-points): 23 s on 16 vCPUs (AMD EPYC).", "Together these used 82 vCPU-minutes."]}}